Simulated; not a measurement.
{"formula": "Cu2CdSiTe4", "space_group": "I-42m", "property": "band gap under pressure", "method": {"name": "r²SCAN+rVV10, from cells of slightly less and more volume with the shape and atoms relaxed, at 0 K", "program": "dft", "known_error": "In our tests of r²SCAN on nine mostly stiff crystals without moments, the gap's dE/d ln V was on average 1.0 eV from the measured one and its dE/dP 7 meV per GPa, though a soft crystal's error per GPa can be many times that."}, "notes": ["The slopes leave out spin–orbit coupling, which can change them.", "The remaining notes are on the crystal's structure and ground state.", "r²SCAN+rVV10 puts Cu's and Ag's filled d levels too high, so such a compound's gap is typically 0.6 to 1.1 eV too narrow, and can close.", "With spin–orbit coupling a gap in r²SCAN+rVV10 is usually too narrow, so it needn't be nearer the real one than the gap without."], "structure": {"cell": {"a": 6.117, "c": 11.784}, "sites": [["Cu", "4d", 0, 0.5, 0.25], ["Cd", "2a", 0, 0, 0], ["Si", "2b", 0, 0, 0.5], ["Te", "8i", 0.2299, 0.2299, 0.3651]], "relaxed_in": "r²SCAN+rVV10", "starting_structure": "a calculated one from the Materials Project"}, "values": {"gap_slope_with_pressure_meV_per_GPa": null, "gap_slope_with_log_volume_eV": null, "least_direct_gap_slope_with_log_volume_eV": -3.29, "hydrostatic_bulk_modulus_GPa": 56.8}, "ground_state": {"method": "r²SCAN+rVV10", "program": "dft", "energy_above_hull_meV_per_atom": 6, "band_gap_eV": 0.75, "band_gap_with_spin_orbit_eV": 0.58, "magnetic_order": "none"}, "notes_on_the_results": {"notes": ["With 2% less and more volume (steps of 0.02 in ln V), and the shape and atoms relaxed, the pressure changes by +1.19 and −1.08 GPa, which is a bulk modulus of 56.8 GPa. Each 1% of volume changes a by 0.32% and c by 0.36%.", "The r²SCAN+rVV10 gap changes by +30 meV when squeezed and by −48 meV when stretched. Those make no single slope, as the bottom of the conduction bands moves to another k-point when stretched. The squeezed side alone gives a dE/d ln V of −1.49 eV and the stretched side −2.38, and neither counts as a result.", "The least direct gap changes by +66 meV when squeezed and by −65 meV when stretched, so its dE/d ln V is −3.29 eV and its dE/dP is 58.0 meV per GPa."]}, "run_times": {"this_property": ["r²SCAN+rVV10 relaxation in a fixed cell, 5 runs (8 atoms, 200 k-points): from 19 s to 43 s (both of those: 3 steps) on 16 vCPUs (AMD EPYC), summing to 2.3 min.", "r²SCAN+rVV10 single point with band energies, 3 runs (8 atoms, 5×5×5 k-mesh): from 25 s (bands at 37 k-points) to 44 s (bands at 31 k-points) on 4 vCPUs (AMD EPYC), summing to 94 s.", "Together these used 43 vCPU-minutes."]}}